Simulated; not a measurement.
{"formula": "Ti2NbAuC", "space_group": "P4/mmm", "property": "magnetic ordering temperature, exchange couplings and magnons", "method": {"name": "r²SCAN linear response, with a classical Monte Carlo", "program": "The DFT code and UppASD 6.0.2"}, "notes": ["The spins are turned slightly, with all the electrons free to relax, and the energy is mapped on E = −Σ J e·e over pairs of unit vectors, so a positive J favours parallel spins.", "The Curie–Weiss temperature is much rougher than an ordering temperature, and can have the wrong sign where couplings compete.", "A coupling's neighbours are the number of such pairs that an atom of its first site has, on average.", "The values leave out spin–orbit coupling."], "caution": "Some of these results are doubtful; see the notes after them.", "structure": {"cell": {"a": 4.184, "c": 4.262}, "sites": [["Ti", "2e", 0, 0.5, 0.5], ["Nb", "1a", 0, 0, 0], ["Au", "1c", 0.5, 0.5, 0], ["C", "1b", 0, 0, 0.5]], "relaxed_in": "r²SCAN", "starting_structure": "a calculated one from the Alexandria database"}, "values": {"curie_temperature_K": 71, "mean_field_temperature_K": 86, "curie_weiss_temperature_K": 86, "model_keeps_the_order": true, "magnon_bandwidth_meV": 209, "mean_spins_with_what_they_induce_μB": {"Ti": 0.3, "Nb": 0.38}, "chief_couplings": [{"pair": "Ti–Ti", "distance_Å": 2.96, "neighbours": 4, "J_meV": 1.64}, {"pair": "Ti–Ti", "distance_Å": 4.18, "neighbours": 4, "J_meV": -2.02}, {"pair": "Ti–Ti", "distance_Å": 5.92, "neighbours": 4, "J_meV": 1.17}, {"pair": "Ti–Ti", "distance_Å": 5.97, "neighbours": 4, "J_meV": 0.71}, {"pair": "Ti–Ti", "distance_Å": 5.97, "neighbours": 4, "J_meV": -0.32}, {"pair": "Ti–Nb", "distance_Å": 2.99, "neighbours": 4, "J_meV": 2.29}, {"pair": "Ti–Nb", "distance_Å": 5.14, "neighbours": 8, "J_meV": 0.27}, {"pair": "Nb–Nb", "distance_Å": 4.18, "neighbours": 4, "J_meV": -0.46}, {"pair": "Nb–Nb", "distance_Å": 5.97, "neighbours": 8, "J_meV": 0.85}]}, "ground_state": {"method": "r²SCAN", "program": "dft", "energy_above_hull_meV_per_atom": 75, "magnetic_order": "ferromagnetic"}, "notes_on_the_results": {"notes": ["No d or f shell in it has a moment of over 0.25 μB, so the model takes the atoms with the largest moments for its spins. Such moments needn't act as rigid spins, so its temperatures may be far off.", "In this calculation it is a metal.", "All of one atom's couplings add up to: Ti +20.5, Nb +25.6 meV. The model fades them out between 12 and 24 Å, and each sum is of the faded ones, though the chief couplings are given whole.", "In the model this order is stable against every small turn, so no spiral, canting or other order lies lower.", "Moments this small change their size as they turn, which the model leaves out, so the temperatures may be wrong by a factor of two or more. Couplings that oppose this order cancel 41% of those that favour it. The Monte Carlo's figure is sensitive to errors in that share.", "The magnons are from linear spin-wave theory without anisotropy, and the stiffness D of ħω = Dq² is 498 meV Å², the geometric mean of three principal values that run from 410 to 730. That is an exchange stiffness A of 2.6 pJ/m. But the long waves depend too much on distant couplings for that to be given as a value. The higher magnons would be broadened by the electrons' spin flips. The model holds these small moments at a fixed size, so its magnons may be far off.", "The response is on a k-mesh of 1,296 points, with a smearing of 0.1 eV.", "A metal's distant couplings converge slowly. In our test on 142 metals of up to 16 atoms, by the force theorem, a k-mesh 1.5 times as fine, with the couplings faded out by 36 Å, changed the mean-field temperature by a median 1%. It changed those stiffnesses and magnon speeds that we would give as values by a median 3%, and one in ten by over 14%, and it reversed the order's stability against small turns in 9 of the metals.", "The remaining notes are on the crystal's structure and ground state.", "DFT often gives a metal weak moments that the real one lacks, so this one's may not be real."]}, "run_times": {"this_property": ["r²SCAN single point (5 atoms, 200 k-points, spin-polarised, light settings): 5 s on 4 vCPUs (AMD EPYC).", "r²SCAN single point with exchange couplings (5 atoms, 1,296 k-points, spin-polarised): 10 min on 4 vCPUs (Intel Xeon).", "UppASD, classical Heisenberg Monte Carlo temperature scan with the model's ground state and spin waves (3 spins and 3,453 couplings per cell, supercells of some thousands of spins): 5.4 min on 4 vCPUs (Intel Xeon).", "Together these used 62 vCPU-minutes."]}}